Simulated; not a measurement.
{"formula": "BaLuFe4O7", "space_group": "P2_1", "property": "piezoelectric response", "method": {"name": "r²SCAN+U (U = 2.5 eV on Fe), from the Berry phases and stresses of strained cells, the Born charges and the vibrations at Γ, at 0 K, with those charges from Berry phases, and with the electronic permittivity in HSE06, in its magnetic order", "program": "dft", "known_error": "In our tests of r²SCAN on three crystals like wurtzite, d₃₃ was 2 to 20% from the measured one, and a soft crystal's coefficients, or those whose electrons' and atoms' parts largely cancel, can be much further off; none of those tests was on a magnet."}, "notes": ["Perturbation theory here doesn't take r²SCAN with spin, so the electronic permittivity, on which k² and g rest in part, is HSE06's. In our tests HSE06's electronic permittivity was 5% below the measured one in MnO, and 7 to 25% below PBEsol+U's in four oxides.", "The coefficients are the independent ones of one domain, in Voigt's notation, with x along a and y in the plane of a and b. e is for a held strain, and d for a free crystal. Both change sign in the inverted crystal.", "The remaining notes are on the crystal's structure and ground state.", "In our tests on oxides, the gap in r²SCAN with a U missed measured ones by 0.5 eV on average, and was about as often too wide as too narrow.", "r²SCAN+U can choose the wrong magnetic order, or give one to a crystal that really has none.", "With a U, an order of the d orbitals can distort a crystal far more than it really does."], "caution": "The crystal's structure or ground state is in some doubt; see the notes after the results.", "values": {"largest_longitudinal_e_C_per_m2": 0.85, "largest_longitudinal_d_pC_per_N": 9.6, "largest_shear_d_pC_per_N": 18.6, "size_of_hydrostatic_d_pC_per_N": 0.1, "largest_longitudinal_g_mV_m_per_N": 63.7, "largest_thickness_coupling_k2_percent": 2.8, "largest_shear_thickness_coupling_k2_percent": 8.4, "largest_clamped_film_e31f_C_per_m2": 0.98, "largest_harvesting_figure_GPa": 6.6, "e_C_per_m2": {"e14": 0.25, "e16": -0.63, "e21": -0.5, "e22": -0.06, "e23": 0.5, "e25": 0.46, "e34": 0.71, "e36": 0.44}, "d_pC_per_N": {"d14": 4.6, "d16": -12.8, "d21": -5.2, "d22": 0.0, "d23": 5.1, "d25": 12.8, "d34": 15.6, "d36": 9.9}, "elastic_constants_GPa": {"C11": 158, "C12": 110, "C13": 78.0, "C22": 183, "C23": 105, "C33": 172, "C44": 47.1, "C55": 32.7, "C66": 48.7, "C15": -6.5, "C25": -1.4, "C35": 2.4, "C46": -2.8}}, "structure": {"cell": {"a": 6.248, "b": 9.087, "c": 6.257, "beta": 90.95}, "sites": [["Ba", "2a", 0.2313, 0, 0.2643], ["Lu", "2a", 0.2455, 0.7475, 0.7504], ["Fe", "2a", 0.0081, 0.1267, 0.7673], ["Fe", "2a", 0.2478, 0.3734, 0.4973], ["Fe", "2a", 0.2835, 0.3696, 0.9739], ["Fe", "2a", 0.4957, 0.1285, 0.7349], ["O", "2a", 0.0294, 0.7577, 0.4629], ["O", "2a", 0.0419, 0.2241, 0.0353], ["O", "2a", 0.2203, 0.5062, 0.742], ["O", "2a", 0.2377, 0.5046, 0.234], ["O", "2a", 0.2432, 0.9975, 0.7221], ["O", "2a", 0.438, 0.7784, 0.0482], ["O", "2a", 0.4641, 0.2243, 0.4385]], "relaxed_in": "r²SCAN+U (U = 2.5 eV on Fe)", "starting_structure": "a calculated one from the Materials Project"}, "ground_state": {"method": "r²SCAN+U", "program": "dft", "energy_above_hull_meV_per_atom": 33, "magnetic_order": "ferrimagnetic", "kind_of_order_is_decided_in_this_method": false}, "notes_on_the_results": {"notes": ["The longitudinal e is largest in size along (x, y, z) = (0.23, 0.57, 0.79), at +0.85 C/m². Of that, −0.63 comes from the electrons with the atoms held, and +1.48 from the atoms' shifts.", "A plate's most nearly longitudinal thickness vibration has a coupling k² of up to 2.8%, with the plate's normal along (x, y, z) = (0.26, 0.56, 0.79). Along it, the static permittivity with the cell held is 15.8, and the stiffness against stretching is 182 GPa. A shear thickness vibration's k² is up to 8.4%, with the normal along (x, y, z) = (0.27, 0.00, 0.96). Its motion is along (x, y, z) = (0.00, 1.00, 0.00), with an e of 0.79 C/m² in size and a stiffness at zero field of 45.8 GPa. The static permittivity along that normal is 16.7.", "In a film that its substrate holds in the plane, the transverse coefficient e₃₁,f, which is the charge on its faces for a stretch in the plane, is up to 0.98 C/m² in size, with the film's normal along (x, y, z) = (0.24, 0.54, 0.81). With that normal, e₃₁,f is −0.98 C/m² for a stretch along (x, y, z) = (0.06, 0.82, −0.57), against −0.78 for one across that. Of the −0.98, +0.68 comes from the electrons with the atoms held, and −1.66 from the atoms' shifts. The harvesting figure e₃₁,f²/ε is up to 6.6 GPa, with the normal along (x, y, z) = (0.27, 0.55, 0.79), where the film's relative permittivity is 16.2.", "In size, the largest longitudinal d is 9.6 pC/N, along (x, y, z) = (0.25, 0.58, 0.78). The largest voltage coefficient g of a plate with electrodes on its faces, which is d over the free crystal's permittivity, both along its normal, is 63.7 mV m/N, along (x, y, z) = (0.27, 0.60, 0.75). The largest shear coefficient of any cut is 18.6 pC/N in size, with the field along (x, y, z) = (−0.52, 0.00, 0.85), and the shear in the plane normal to the field. The hydrostatic coefficient, which is the polarisation that an equal pressure on all sides gives, is 0.1 pC/N in size. For a field along the polar axis, in whichever sense gives the larger result, the least of the three principal strain coefficients is −8.1 pC/N.", "For comparison, the crystal was relaxed again and calculated wholly in PBEsol, with a U of 3.5 eV on Fe. Its volume there is 1.9% smaller. Its gap on the k-mesh is then 1.45 eV. That gives a largest longitudinal e of 0.78 C/m² and d of 8.5 pC/N. That relaxation, and any run in PBEsol with phonons or Berry phases, count in this record's times, but not in its values.", "The remaining notes are on the crystal's structure and ground state.", "The crystal's relaxation began in space group I-4 with 13 atoms in the primitive cell, and didn't keep that symmetry.", "The lowest calculated mixture of competing phases rests on the fitted energy of Fe, with which that metal's compounds are usually off by 0.1 eV for each of its atoms, and seldom by over 0.3. Alloys and other metal-rich compounds of Fe are left out in r²SCAN+U, and one of them might lower the mixture.", "The magnetic order is undecided, since the runs disagree on how the lowest states rank.", "Against the structure on which the magnetic orders were first compared, the lowest one's relaxation strains the crystal by up to 2.7% and shifts atoms by up to 0.19 Å."]}, "run_times": {"this_property": ["r²SCAN+U finite-difference Γ-point phonons with their ground state (26 atoms, 36 k-points, spin-polarised): 61 min on 16 vCPUs (Intel Xeon).", "r²SCAN+U single point with Berry-phase polarisation, 88 runs (26 atoms, spin-polarised): from 52 s (100 k-points) to 4.5 min (144 k-points) on 16 vCPUs, summing to 3.4 h.", "HSE06 single point (26 atoms, 16 k-points, spin-polarised): 12 min on 16 vCPUs (Intel Xeon).", "HSE06 DFPT permittivity and Born charges with their ground state (26 atoms, 16 k-points, further k-points of its own for the field's response, spin-polarised): 31 min on 32 vCPUs (Intel Xeon).", "PBEsol+U single point, 2 runs (26 atoms, 24 k-points, spin-polarised): 66 s to 1.9 min each on 4 vCPUs (Intel Xeon).", "PBEsol+U single point (26 atoms, 108 k-points, spin-polarised): 79 s on 16 vCPUs (Intel Xeon).", "PBEsol+U search for the lowest filling of the orbitals (26 atoms, 8 k-points, spin-polarised, light settings): 5.3 min on 4 vCPUs (Intel Xeon).", "PBEsol+U relaxation (26 atoms, 24 k-points, spin-polarised, 9 steps): 63 s on 16 vCPUs (Intel Xeon).", "PBEsol+U single point with band energies, 3 runs (26 atoms, 108 k-points, spin-polarised): from 86 s (bands at 55 k-points) to 1.8 min (bands at 90 k-points) on 16 vCPUs (Intel Xeon), summing to 4.8 min.", "PBEsol+U DFPT Γ-point phonons, permittivity and Born charges with their ground state (26 atoms, 54 k-points, further k-points of its own for the field's response, spin-polarised): 53 min on 16 vCPUs (Intel Xeon).", "PBEsol+U single point with Berry-phase polarisation, 9 runs (26 atoms, 144 k-points, spin-polarised): 55 s to 3.2 min each on 16 vCPUs, summing to 20 min.", "Together these used 112 vCPU-hours."]}}